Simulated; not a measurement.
{"formula": "Ru2B3", "space_group": "P6_3/mmc", "property": "orbital make-up of the electronic states", "method": {"name": "r²SCAN, with Löwdin's projections of the states", "program": "our DFT code", "known_error": "In our tests on 61 crystals, our DFT code and VASP agreed within 0.05 eV on a centre and 1 point on a share nine times in ten, but another choice of orbitals often changes a share by 10 to 60% of itself, and typically moves a centre by 0.1 eV, or by 0.3 for an early metal's d and 0.7 for a metal's p."}, "notes": ["Our DFT code projects the states on free atoms' orbitals, made orthogonal by Löwdin's method, and our own script averages over energy, so counts and shares are approximate.", "A shell's centre is the mean energy of the middle 80% of its filled states, over all its element's atoms, and its marks are the means around their 10% and 90% points. Its count includes its share of the bonds, so a formally empty shell has one too.", "Energies are from the Fermi level, and states are counted down to −12 eV, or −17 for B 2p. A shell may have gaps between its marks, so its centre is a mean and needn't be a level. Weight in a distant band can pull a mark far out, and the centre too.", "Densities of states are of both spins, and are converged to about 5%, except beside narrow peaks and in dips. Those at the Fermi level are averaged over about 0.1 eV, so beside a steep edge they take in its tail.", "The rest of the states lies in shells that aren't named, such as most elements' outer s, or in no orbital, as between the atoms. Most metals' empty p shells aren't projected on, so their neighbours' counts and shares take in part of that weight."], "values": {"filled_shells": {"Ru 4d": {"electrons_per_atom": 7.1, "centre_eV": -4.13, "lower_mark_eV": -7.6, "upper_mark_eV": -1.4}, "B 2p": {"electrons_per_atom": 2.3, "centre_eV": -5.31, "lower_mark_eV": -9.9, "upper_mark_eV": -2.3}}, "states_at_the_fermi_level_per_eV_per_atom": 0.19, "mean_states_per_eV_per_atom_in_ranges_from_the_fermi_level": {"−1.5 to 0 eV": 0.24, "−0.3 to 0 eV": 0.2, "0 to 0.3 eV": 0.18, "0 to 1.5 eV": 0.37}, "shares_at_the_fermi_level_percent": {"Ru 4d": 83, "B 2p": 13, "the rest": 3}, "states_at_the_fermi_level_per_eV_per_atom_of_its_element": {"Ru 4d": 0.39, "B 2p": 0.042}}, "structure": {"cell": {"a": 2.907, "c": 12.769}, "sites": [["Ru", "4f", "1/3", "2/3", 0.64], ["B", "2c", "1/3", "2/3", 0.25], ["B", "4f", "1/3", "2/3", 0.0307]], "relaxed_in": "r²SCAN", "starting_structure": "a measured one from the Crystallography Open Database"}, "ground_state": {"method": "r²SCAN", "program": "our DFT code", "energy_above_hull_meV_per_atom": 0, "magnetic_order": "none"}, "notes_on_the_results": {"notes": ["Within 1.5 eV of the Fermi level the density of states, per eV and atom and averaged over about 0.1 eV, is highest (0.70) at the upper end of that range. Within 1.5 eV of the Fermi level it is lowest (0.17) at +0.30 eV."]}, "run_times": {"this_property": ["Our DFT code, r²SCAN single point with density of states (10 atoms, 588 k-points, 4,056-point k-mesh for the density of states): 5 s on 16 vCPUs (AMD EPYC)."]}}